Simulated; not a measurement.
{"formula": "Rb4CrNp3S8", "space_group": "R-3m", "property": "relaxed structure and formation energy", "method": {"name": "r²SCAN+rVV10", "program": "dft", "known_error": "On compounds of Pa to Cm in our tests, with or without rVV10, it missed over 50 measured formation enthalpies by 0.07 to 0.08 eV per atom and 147 volumes by 2.2% on average."}, "notes": ["A learned potential took the relaxation's first steps, and DFT finished it. No distortion of lower symmetry was looked for, except any that an order of spins or orbitals brings, so the crystal may be unstable against one.", "The hull is built from a list of measured and predicted phases of these elements, in the same method. Most of those were relaxed by a learned potential and then loosely by DFT, which in a few left the potential's cell as it was.", "In our tests the cohesive energies of 22 transition metals missed by 0.4 eV per atom on average, and a compound carries its elements' errors in proportion.", "In our tests the cohesive energies of Th to Cm missed by up to 1 eV per atom.", "A label such as Rb1 counts that element's sites, in the structure's order.", "The formation energy is relative to bcc Rb, antiferromagnetic bcc Cr, α-Np and orthorhombic S₈.", "Our list of phases has no other structure of this formula, so none was compared.", "A partly filled 5f shell has several states in r²SCAN, and a calculation can end in one that is up to 0.1 eV per atom above the lowest, with another gap and another ranking of the magnetic orders.", "The moments on neptunium are the spins alone, without the orbital moment, which opposes the spin and is usually as large or larger. The real moments on neptunium, and their order, may be quite different, or they may vanish.", "Neptunium has no stable isotope, so this crystal is radioactive.", "r²SCAN+rVV10 can give a metal moments that are too large, or that the real one lacks, and can choose the wrong order."], "caution": "Some of these results are doubtful; see the notes after them.", "structure": {"cell": {"a": 8.061, "c": 22.874}, "sites": [["Rb", "3a", 0, 0, 0], ["Rb", "9e", 0.5, 0, 0], ["Cr", "3b", 0, 0, 0.5], ["Np", "9d", 0.5, 0, 0.5], ["S", "6c", 0, 0, 0.2339], ["S", "18h", 0.1566, 0.8434, 0.563]], "relaxed_in": "r²SCAN+rVV10", "before_relaxation": {"source": "a calculated one from the Alexandria database", "space_group": "R-3m", "cell": {"a": 8.063, "c": 22.959}, "sites": [["Rb", "3a", 0, 0, 0], ["Rb", "9e", 0.5, 0, 0], ["Cr", "3b", 0, 0, 0.5], ["Np", "9d", 0.5, 0, 0.5], ["S", "6c", 0, 0, 0.2312], ["S", "18h", 0.1614, 0.8386, 0.5617]]}}, "values": {"formation_energy_eV_per_atom": -1.702, "energy_above_hull_meV_per_atom": 50, "cohesive_energy_eV_per_atom": 4.6, "band_gap_eV": 0.0, "states_at_fermi_level_per_eV_per_atom": 0.16, "unenhanced_sommerfeld_coefficient_mJ_per_K2_per_mol_of_atoms": 0.38, "density_g_per_cm3": 5.27, "volume_Å3_per_atom": 26.82, "magnetic_order": "ferromagnetic", "kind_of_order_is_decided_in_this_method": false, "net_moment_μB_per_formula_unit": 15.0, "dimensions_of_bonding": 3, "is_polar": false, "nearest_neighbours_Å": {"Cr–S": 2.62, "Np–S": 2.79, "Rb–S": 3.25}, "neighbours": {"Rb1": "6 S at 3.42 Å [RbS₆ octahedron, angles 77 to 103°]", "Rb2": "6 S (2 at 3.25 and 4 at 3.28 Å)", "Cr": "6 S at 2.62 Å [CrS₆ octahedron]", "Np": "6 S (2 at 2.79 and 4 at 2.80 Å) [NpS₆ octahedron, angles 81 to 99°]", "S1": "3 Np at 2.79 Å and 3 Rb at 3.25 Å", "S2": "1 Cr at 2.62 Å, 2 Np at 2.80 Å and 3 Rb (2 at 3.28 and 1 at 3.42 Å)"}, "lowest_mixture_of_other_formulas": [{"formula": "RbNpS2", "space_group": "R-3m", "share_of_atoms": 0.75, "formation_energy_eV_per_atom": -1.922, "structure_is_from": "Alexandria"}, {"formula": "RbCrS2", "space_group": "R-3m", "share_of_atoms": 0.25, "formation_energy_eV_per_atom": -1.242, "structure_is_by_analogy": true}], "energy_above_that_mixture_meV_per_atom": 50}, "notes_on_the_results": {"notes": ["The states at the Fermi level are averaged over about 0.1 eV. Its bands overlap so little that this average may be what gives it most of them, so they and the Sommerfeld coefficient are only rough.", "Through its 6 S, Cr shares edges with 6 Np. Through its 6 S, Np shares edges with 2 Cr and 4 Np. That count leaves out Rb.", "The magnetic order is undecided, since the lowest states are too close to rank with confidence.", "The Cr ions lie on a symmetry axis and, by a rough count from the net moment, may have their d level partly filled, and no run started from a Jahn–Teller distortion that alternates from ion to ion. So r²SCAN+rVV10 could have missed a gap that needs such a distortion, or an order of the orbitals or charges.", "Any gap is under 0.05 eV, as the valence and conduction bands touch or nearly do. They are at most 0.04 eV apart. r²SCAN puts the filled 5f levels of neptunium too high and the empty ones too low, which can close a gap, and then makes its magnetic order unreliable.", "Its bands and formation energy have no values with spin–orbit coupling, since the run with it ended with other moments than the run without, which may or may not be the coupling's doing. Those runs have no gap, with the coupling or without it.", "Its bands, in r²SCAN+rVV10, touch or overlap only slightly, and that functional can close a real gap."]}, "run_times": {"relaxation_and_ground_state": ["The learned potential PET-OMat, first guess at the structure, which DFT may not use (16 atoms): 9 s on 4 vCPUs (AMD EPYC).", "r²SCAN+rVV10 single point (16 atoms, 25 k-points, spin-polarised): 3.0 min on 4 vCPUs (Intel Xeon).", "r²SCAN+rVV10 single point, 13 runs (spin-polarised): from 51 s (16 atoms, 98 k-points, light settings) to 17 min (32 atoms, 54 k-points, light settings) on 16 vCPUs (Intel Xeon), summing to 63 min.", "r²SCAN+rVV10 single point (32 atoms, 392 k-points, spin-polarised): 19 min on 32 vCPUs (Intel Xeon).", "r²SCAN+rVV10 relaxation (16 atoms, 100 k-points, spin-polarised, 6 steps): 4.8 min on 16 vCPUs (Intel Xeon).", "r²SCAN+rVV10 single point with band energies, 2 runs (16 atoms, 784 k-points, spin-polarised): 5.3 min (bands at 65 k-points) and 8.8 min (bands at 3 k-points) on 16 vCPUs.", "r²SCAN+rVV10 single point with density of states (16 atoms, 4×4×4 k-mesh, 8×8×8 k-mesh for the density of states, spin-polarised): 3.1 min on 16 vCPUs (Intel Xeon).", "r²SCAN+rVV10+SOC single point with density of states (16 atoms, 4×4×4 k-mesh, 8×8×8 k-mesh for the density of states): 17 min on 16 vCPUs (Intel Xeon).", "r²SCAN+rVV10+SOC single point with band energies (16 atoms, 4×4×4 k-mesh, bands at 8 k-points): 11 min on 16 vCPUs (Intel Xeon).", "Together these used 41 vCPU-hours."]}}